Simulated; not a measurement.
{"formula": "Ba2CaP2", "space_group": "P2_1/c", "property": "Seebeck coefficient against doping and temperature", "of": {"carriers": "electrons"}, "method": {"name": "Boltzmann equation at a constant relaxation time, on r²SCAN's bands with spin–orbit coupling and without rVV10", "program": "The DFT code and BoltzTraP2 26.3.1", "known_error": "In our only tests with gaps over 1 eV in r²SCAN, on three oxides and TiCoSb, whose gaps reach 2.2 eV, it fell short of all 14 measured coefficients, typically by a third. Our checks add no k-points between the lines that a note describes, so a value can occasionally be off by several times what they show, above all where many bands cross near an edge, as in a supercell."}, "notes": ["Each mass is that of one parabolic band with as many electrons and the same conductivity or Seebeck coefficient.", "The values without an axis are for grains of all orientations side by side. In so low a symmetry the axes are the conductivity's principal ones, which are found anew at each doping and temperature.", "While one sign of carrier conducts, the coefficient depends on how the relaxation time changes with energy, and not on its length. The second set of values has scattering in proportion to the density of states, which in doped crystals missed measurements by more, nearly always falling short, and sometimes had the wrong sign.", "The highest power factor is sought among the dopings of 10¹⁷ to 10²¹ per cm³ that give the coefficient the carriers' own sign, and leave the Fermi level within 0.5 eV of the gap.", "Doping only moves the Fermi level in the static crystal's bands, which is crude at 10²¹ per cm³. Phonon drag and polarons are left out, and whether the crystal can be so doped or so heated isn't calculated.", "The remaining notes are on the crystal's structure and ground state.", "The gap in r²SCAN+rVV10 is typically 20 to 30% too narrow, by our tests."], "values": {"net_doping_per_cm3": [1e+18, 1e+19, 1e+20, 1e+21], "seebeck_coefficient_microvolt_per_K": {"300 K": [-562, -364, -172, -41], "600 K": [-640, -441, -246, -81], "900 K": [-689, -490, -294, -114]}, "seebeck_coefficient_with_scattering_by_density_of_states_microvolt_per_K": {"300 K": [-535, -337, -143, 16], "600 K": [-595, -396, -199, -15], "900 K": [-636, -437, -239, -50]}, "seebeck_coefficient_by_axis_microvolt_per_K": {"best conducting": {"300 K": [-557, -359, -167, -34], "600 K": [-631, -433, -238, -66], "900 K": [-676, -478, -281, -97]}, "second": {"300 K": [-569, -371, -178, -63], "600 K": [-658, -460, -266, -112], "900 K": [-713, -515, -319, -140]}, "third": {"300 K": [-580, -382, -186, -39], "600 K": [-651, -453, -256, -91], "900 K": [-703, -505, -309, -134]}}, "conductivity_over_relaxation_time_1e18_per_ohm_m_s": {"300 K": [0.023, 0.23, 2.3, 16], "600 K": [0.02, 0.2, 1.9, 14], "900 K": [0.016, 0.16, 1.5, 11]}, "conductivity_over_relaxation_time_by_axis_1e18_per_ohm_m_s": {"best conducting": {"300 K": [0.048, 0.48, 4.6, 30], "600 K": [0.039, 0.39, 3.8, 25], "900 K": [0.029, 0.29, 2.8, 19]}, "second": {"300 K": [0.012, 0.12, 1.2, 10], "600 K": [0.011, 0.11, 1.1, 9.5], "900 K": [0.0097, 0.097, 0.95, 8.2]}, "third": {"300 K": [0.01, 0.1, 1.1, 8.2], "600 K": [0.0096, 0.096, 0.95, 7.2], "900 K": [0.008, 0.08, 0.78, 6.2]}}, "undoped_seebeck_coefficient_microvolt_per_K": {"900 K": -654}, "undoped_seebeck_coefficient_with_scattering_by_density_of_states_microvolt_per_K": {"900 K": -941}, "undoped_seebeck_coefficient_by_axis_microvolt_per_K": {"best conducting": {"900 K": -876}, "second": {"900 K": -460}, "third": {"900 K": -290}}, "undoped_conductivity_over_relaxation_time_1e18_per_ohm_m_s": {"900 K": 0.00015}, "undoped_conductivity_over_relaxation_time_by_axis_1e18_per_ohm_m_s": {"best conducting": {"900 K": 0.00024}, "second": {"900 K": 0.0001}, "third": {"900 K": 9.3e-05}}, "undoped_carriers_of_each_sign_per_cm3": {"900 K": 7500000000000000.0}, "fermi_level_above_the_conduction_band_bottom_eV": {"300 K": [-0.11, -0.05, 0.02, 0.19], "600 K": [-0.27, -0.15, -0.03, 0.16], "900 K": [-0.46, -0.28, -0.1, 0.13]}, "conductivity_mass_in_electron_masses": {"300 K": [1.2, 1.2, 1.2, 1.7], "600 K": [1.4, 1.4, 1.5, 2.0], "900 K": [1.8, 1.8, 1.9, 2.5]}, "seebeck_mass_in_electron_masses": {"300 K": [1.7, 1.7, 1.6, 1.4], "600 K": [1.6, 1.5, 1.5, 1.4], "900 K": [1.5, 1.5, 1.5, 1.4]}, "highest_power_factor_over_relaxation_time_1e10_W_per_m_K2_s": {"300 K": 6.8, "600 K": 14, "900 K": 18}, "doping_at_that_power_factor_per_cm3": {"300 K": 1e+20, "600 K": 3e+20, "900 K": 4e+20}, "seebeck_coefficient_at_that_power_factor_microvolt_per_K": {"300 K": -157, "600 K": -170, "900 K": -179}, "gap_of_these_bands_eV": 1.8}, "structure": {"cell": {"a": 9.844, "b": 8.286, "c": 8.182, "beta": 97.67}, "sites": [["Ba", "4e", 0.0726, 0.2264, 0.0342], ["Ba", "4e", 0.3221, 0.6577, 0.943], ["Ca", "4e", 0.3758, 0.0934, 0.8509], ["P", "4e", 0.127, 0.5631, 0.2392], ["P", "4e", 0.4063, 0.1124, 0.1996]], "relaxed_in": "r²SCAN+rVV10", "starting_structure": "a calculated one from the Alexandria database"}, "ground_state": {"method": "r²SCAN+rVV10", "program": "dft", "energy_above_hull_meV_per_atom": 0, "magnetic_order": "none"}, "notes_on_the_results": {"notes": ["The bands have a gap of 1.80 eV, against a gap of 1.80 eV without spin–orbit coupling.", "Within 0.3 eV of their bottom, the conduction bands have minima at Γ (one valley).", "The sums count the calculated bands' states within 1.2 eV of the band edges, with BoltzTraP2's limit on the Fermi function's argument (fd._FD_XMAX) set to 60. For the second set, our script finds the mean squared velocity at each energy in bins of 0.005 meV, on up to eight randomly shifted k-meshes.", "BoltzTraP2 interpolated the bands from 878 k-points that symmetry leaves distinct, and misses further points near the edges by about 1 meV. The crystal's lattice planes lie up to 9.8 Å apart, so each k-point near a band edge was put on a line of 16 across the zone, at right angles to those planes. As a check, the sums were repeated with lines of half as many, and with a Fourier series that is smoother from one line to the next, each time with other random shifts. That changes the given tables of Seebeck coefficients and conductivities by 2% or less, with a coefficient's size taken as at least 86 μV/K and at most 500.", "The undoped values hang on the gap, and the coefficient above all on the assumption that electrons and holes have the same relaxation time. At 900 K they hold only for a perfect crystal, since a real one's defects can outnumber so few carriers. At 300 and 600 K so few carriers cross the gap that they aren't given."]}, "run_times": {"this_property": ["r²SCAN single point (20 atoms, 18 k-points): 13 s on 4 vCPUs (AMD EPYC).", "r²SCAN single point (20 atoms, 60 k-points): 13 s on 16 vCPUs (AMD EPYC).", "r²SCAN single point with band energies (20 atoms, 18 k-points, bands at 44 k-points): 14 s on 16 vCPUs (AMD EPYC).", "r²SCAN single point with band energies, 2 runs (20 atoms, 18 k-points): 17 s (bands at 5 k-points) and 23 s (bands at 9 k-points) on 4 vCPUs (AMD EPYC).", "r²SCAN+SOC single point with band energies, 3 runs (20 atoms, 18 k-points): from 20 s (bands at 22 k-points) to 97 s (bands at 75 k-points) on 16 vCPUs, summing to 2.9 min.", "r²SCAN+SOC single point with band energies, 4 runs (20 atoms, 18 k-points): from 3.2 min (bands at 179 k-points) to 10 min (bands at 178 k-points) on 16 vCPUs (Intel Xeon), summing to 26 min.", "BoltzTraP2, band interpolation and Boltzmann transport, 3 runs (20 atoms, 32 bands): from 20 s (441 irreducible k-points) to 22 s (878 irreducible k-points) on 4 vCPUs (AMD EPYC), summing to 64 s.", "BoltzTraP2, band interpolation and search for valleys (20 atoms, 32 bands, 170 irreducible k-points): 2 s on 4 vCPUs (Intel Xeon).", "Together these used 8.0 vCPU-hours."]}}